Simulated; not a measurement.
{"material": "amorphous Si₆₄Ge₃₁P₅ oxide", "nominal_atomic_percent": {"Ge": 10.25, "O": 66.94, "P": 1.65, "Si": 21.16}, "how_its_cells_were_made": "The learned potential PET-MAD-S 1.6 cooled 6 melts of about 100 atoms (starting temperature 4100 to 4400 K) at 91 to 96 K/ps, with its pressure corrected to DFT's, to 45% of their starting temperature, and then to 300 K in a few ps. VASP, in r²SCAN+rVV10 without spin, then relaxed each glass's atoms and volume at 0 K. Springs kept the hot anions from pairing. So fast a quench leaves more disorder than a real glass has, and the composition may really crystallise or unmix.", "cell": "Number 5 of 6. One cell's values scatter about the glass's.", "atoms_in_the_cell": {"Ge": 10, "O": 67, "P": 2, "Si": 21}, "structure": {"method": "A learned potential's quench, last relaxed in r²SCAN+rVV10 by our DFT code.", "cubic_cell_side_angstrom": 11.63, "positions_angstrom": {"Ge": [[3.4, 7.37, 9.95], [8.21, 2.8, 4.3], [8.42, 8.25, 10.59], [0.26, 5.08, 6.86], [0.21, 1.15, 8.63], [10.05, 6.37, 8.9], [4.64, 7.5, 4.52], [1.66, 6.89, 4.52], [9.35, 2.78, 6.57], [0.72, 9.75, 4.58]], "O": [[0.48, 10.83, 5.92], [4.41, 7.76, 1.77], [8.21, 6.2, 2.6], [6.23, 4.67, 9.99], [4.61, 3.73, 0.23], [4.4, 4.91, 7.3], [8.7, 6.64, 7.89], [3.62, 9.04, 9.61], [10.46, 8.42, 1.77], [3.92, 11.51, 10.25], [1.73, 8.49, 5.25], [9.35, 3.97, 1.87], [11.47, 6.47, 7.91], [5.73, 10.24, 8.5], [6.7, 5.99, 6.45], [8.95, 1.98, 0.11], [8.11, 9.27, 9.25], [11.59, 2.79, 9.35], [7.17, 0.05, 0.66], [8.06, 11.16, 7.53], [10.81, 1.71, 1.88], [9.84, 4.72, 9.71], [10.42, 0.2, 8.86], [1.85, 11.37, 0.45], [2.19, 4.57, 0.35], [4.69, 6.63, 10.86], [8.84, 2.24, 8.22], [0.83, 7.19, 3.05], [9.91, 1.02, 6.32], [7.03, 4.53, 0.81], [9.75, 3.42, 4.87], [0.15, 6.37, 0.77], [3.25, 4.06, 9.58], [1.75, 4.36, 7.44], [1.47, 0.43, 9.54], [2.88, 6.51, 8.53], [11.02, 3.51, 11.62], [6.24, 7.16, 3.95], [1.38, 10.52, 3.11], [1.29, 8.88, 1.09], [7.19, 3.82, 3.32], [9.99, 7.5, 10.24], [8.03, 0.41, 9.87], [4.57, 7.46, 6.27], [6.01, 9.77, 2.0], [2.03, 7.11, 10.96], [0.68, 1.48, 6.97], [2.69, 2.05, 11.2], [9.91, 10.91, 2.58], [0.66, 5.69, 5.28], [10.75, 9.14, 4.29], [7.63, 2.6, 5.93], [10.56, 4.03, 7.19], [8.12, 9.21, 0.39], [3.6, 10.17, 1.75], [3.31, 6.41, 4.16], [5.69, 6.91, 8.58], [7.35, 6.9, 10.7], [8.6, 7.06, 5.16], [7.3, 8.65, 6.87], [6.51, 2.26, 11.02], [0.57, 5.07, 10.13], [4.43, 9.16, 3.87], [11.32, 0.93, 4.23], [8.66, 1.36, 3.38], [8.34, 8.76, 3.25], [5.73, 9.77, 11.04]], "P": [[11.11, 3.97, 10.16], [4.61, 9.11, 2.29]], "Si": [[1.96, 10.25, 1.61], [1.3, 5.79, 11.44], [9.83, 9.33, 2.96], [7.91, 4.68, 2.15], [3.19, 3.58, 11.14], [0.29, 7.73, 1.65], [6.04, 6.27, 10.04], [7.86, 7.13, 6.6], [10.16, 0.81, 3.08], [6.78, 10.12, 0.59], [9.98, 2.77, 1.03], [2.51, 0.5, 10.79], [11.41, 0.67, 5.83], [7.25, 9.84, 8.01], [5.27, 6.27, 7.13], [6.13, 3.78, 11.34], [7.67, 1.16, 11.22], [7.83, 7.29, 3.74], [8.86, 0.63, 8.46], [3.04, 4.91, 8.22], [4.76, 10.17, 9.81]]}}, "density": {"method": "The volume that VASP's r²SCAN+rVV10 gave after the learned potential's quench.", "known_error": "It was 4% from the measured density (root mean square) in 45 oxide glasses and dense films.", "caution": "Some of these results are doubtful; see the notes after them.", "g_per_cm3": 2.59, "notes_on_the_results": {"caution": ["In this cell, 10% of the volume lies over 2.2 Å from any atom, where another cell of this glass has 3%. Such holes can put the density, the conductivity and the dielectric constants far under a dense film's."]}}, "thermal_conductivity": {"method": "Calculated by the harmonic theory of Allen and Feldman, in r²SCAN+rVV10 without spin, by our plane-wave PAW DFT code. That relaxed the cell's atoms again at its volume, to 0.003 eV/Å, and found its force constants by perturbation theory, at 500 eV and Γ. They were interpolated to 4×4×4 wavevectors, with the long-ranged forces of the Born charges. A mode's diffusivity sums its couplings to the others by the heat flux, and we gave that sum's delta function a Gaussian's standard deviation of 1.4 meV, which is four spacings of the lower half of the modes. The modes have Bose–Einstein statistics, and the structure is frozen at every temperature. Anharmonicity, the long free paths of sound waves, any electrons' heat and a film's interfaces are left out.", "known_error": "It usually reads low, and it failed its check on films. For about 55 bulk oxide glasses at room temperature, it gave a median 0.8 of the measured value, and 0.65 to 1.1 for eight in ten. About a quarter of those were measured as diffusivities, which we multiplied by our own heat capacities. For 19 oxide and nitride films the median was 0.8 too, but that range was 0.5 to 1.6, and it predicted the changes between one laboratory's films no better than assuming none. In–Zn and In–Ga–Zn oxides read 0.45 to 0.75, and no oxide of Hf or Zr could be checked. Other temperatures are nearly unchecked, and the cold values can be much lower still, as Si₃N₄'s was at 100 K.", "at_300_k_w_per_m_k": 0.715, "along_x_y_and_z_at_300_k_w_per_m_k": [0.667, 0.789, 0.688], "by_temperature_w_per_m_k": {"100 K": 0.391, "150 K": 0.523, "200 K": 0.609, "250 K": 0.67, "300 K": 0.715, "400 K": 0.777, "500 K": 0.816, "600 K": 0.842}}, "dielectric_response": {"method": "Perturbation theory in r²SCAN+rVV10 by our DFT code, on a shifted 2×2×2 mesh, with the ions' part from the harmonic modes at Γ. One soft mode can dominate that part in a cell.", "known_error": "These weren't themselves checked against measurements. In 356 oxide cells both constants were a median 2% above those of a method in VASP, whose static constant erred by about 25% against measured oxides. That one was 1.6 to 1.8 times too high for five of nine films with much La or Zr, and only 0.4 to 0.6 of the four highest measured constants, those of Nb₂O₅, SrTa₂O₆, LaLuO₃ and a bismuth borate.", "electronic_dielectric_constant": 2.23, "static_dielectric_constant": 4.37, "mean_born_charges_e": {"Ge": 3.16, "O": -1.59, "P": 3.43, "Si": 3.24}}, "run_times": ["r²SCAN+rVV10 relaxation, perturbation theory with a field and Allen–Feldman sums in our DFT code (100 atoms): 792 s on 16 vCPUs (AMD EPYC)."]}